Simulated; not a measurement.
{"formula": "SrPd2GaSb", "space_group": "P4/nmm", "property": "Mössbauer parameters", "of": {"nucleus": "121Sb"}, "method": {"name": "r²SCAN", "program": "dft", "known_error": "In our tests its isomer shifts missed 16 measured ones by 0.5 mm/s on average, and its quadrupole couplings missed 83 measured ones of various elements, three of them Sb's, by 10% in the median."}, "notes": ["The parameters are for atoms at rest. Velocities are for the γ ray of 37.13 keV. The coupling is eQVzz, for the ground level's tabulated quadrupole moment Q of −543 mb (Stone, IAEA, INDC(NDS)-0833, 2021).", "The isomer shift is against InSb, from the density at the nucleus by a straight line that is fitted to the measured shifts of 16 sites. In our tests that line put InSb itself at +0.47 mm/s, and not at zero. How well it ranks similar crystals hasn't been tested.", "Spin–orbit coupling is left out, which can move the gradients at and beside Sb. In our tests it moved some heavy elements' by next to nothing, and Bi's in Bi₂Se₃ by over half."], "structure": {"origin_choice": 2, "cell": {"a": 4.572, "c": 10.345}, "sites": [["Sr", "2c", 0.25, 0.25, 0.2484], ["Pd", "2a", 0.75, 0.25, 0], ["Pd", "2c", 0.25, 0.25, 0.6039], ["Ga", "2b", 0.75, 0.25, 0.5], ["Sb", "2c", 0.25, 0.25, 0.8608]], "relaxed_in": "r²SCAN", "starting_structure": "a calculated one from the Open Quantum Materials Database"}, "values": {"sites": {"Sb": {"isomer_shift_mm_per_s": 1.29, "quadrupole_coupling_mm_per_s": -3.25, "Vzz_1e21_V_per_m2": 7.42, "asymmetry": 0, "Vzz_axis": "along c (towards a neighbouring Pd)"}}}, "ground_state": {"method": "r²SCAN", "program": "dft", "energy_above_hull_meV_per_atom": 59, "magnetic_order": "none"}, "notes_on_the_results": {"notes": ["By Löwdin's projections, Sb's valence shell holds 1.49 s and 3.53 p electrons, of which the p orbital along the axis of Vzz holds 1.11 electrons, and the two across it 1.21 each on average. These counts move charge from anions to cations, so they compare only between sites with like neighbours, and to about 0.03 electron. In our tests an imbalance of under 0.2 electron followed the gradient poorly. In a few test crystals an s electron was worth about −19 mm/s of shift, and a p electron +1."]}, "run_times": {"this_property": ["r²SCAN single point with electric field gradients (10 atoms, 1,800 k-points): 17 s on 16 vCPUs (AMD EPYC).", "r²SCAN single point with electric field gradients (10 atoms, 864 k-points): 30 s on 4 vCPUs (AMD EPYC).", "r²SCAN single point (10 atoms, 432 k-points): 17 s on 4 vCPUs (AMD EPYC).", "Together these used 7.7 vCPU-minutes."]}}